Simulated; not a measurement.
{"formula": "LaFe6Si6", "space_group": "P6/mmm", "property": "orbital make-up of the electronic states", "method": {"name": "r²SCAN, with Löwdin's projections of the states", "program": "our DFT code", "known_error": "In our tests on 61 crystals, our DFT code and VASP agreed within 0.05 eV on a centre and 1 point on a share nine times in ten, but another choice of orbitals often changes a share by 10 to 60% of itself, and typically moves a centre by 0.1 eV, or by 0.3 for an early metal's d and 0.7 for a metal's p."}, "notes": ["Our DFT code projects the states on free atoms' orbitals, made orthogonal by Löwdin's method, and our own script averages over energy, so counts and shares are approximate.", "A shell's centre is the mean energy of the middle 80% of its filled states, over all its element's atoms, and its marks are the means around their 10% and 90% points. Its count includes its share of the bonds, so a formally empty shell has one too.", "Energies are from the Fermi level, and states are counted down to −12 eV, or −17 for La 5d and Si 3p. A shell may have gaps between its marks, so its centre is a mean and needn't be a level. Weight in a distant band can pull a mark far out, and the centre too.", "Densities of states are of both spins, and are converged to about 5%, except beside narrow peaks and in dips. Those at the Fermi level are averaged over about 0.1 eV, so beside a steep edge they take in its tail.", "The rest of the states lies in shells that aren't named, such as most elements' outer s, or in no orbital, as between the atoms. Most metals' empty p shells aren't projected on, so their neighbours' counts and shares take in part of that weight.", "The d shell of La is wide enough to take in part of the neighbours' states, so its weight in the filled states and at the Fermi level can be too high.", "The f shell of La is empty in the free atom, so its count is mixed in from other states, and its weight in the filled states and at the Fermi level depends much on the projection.", "The remaining notes are on the crystal's structure and ground state.", "r²SCAN puts the magnetic metals Cr, Fe and Co too low in energy beside many of their compounds, so one that has been made can seem unstable, most of all where that element is among its competing phases.", "r²SCAN can give a metal moments that are too large, or that the real one lacks, and can choose the wrong order."], "structure": {"cell": {"a": 5.041, "c": 8.015}, "sites": [["La", "1a", 0, 0, 0], ["Fe", "6i", 0.5, 0, 0.2552], ["Si", "2c", "1/3", "2/3", 0], ["Si", "2d", "1/3", "2/3", 0.5], ["Si", "2e", 0, 0, 0.355]], "relaxed_in": "r²SCAN", "starting_structure": "a guess, made by putting other elements into a known structure and scaling its cell"}, "values": {"filled_shells": {"La 5d": {"electrons_per_atom": 3.0, "centre_eV": -3.77, "lower_mark_eV": -8.7, "upper_mark_eV": -0.8}, "La 4f": {"electrons_per_atom": 0.2, "centre_eV": -2.66, "lower_mark_eV": -5.9, "upper_mark_eV": -0.6}, "Fe 3d": {"electrons_per_atom": 6.8, "centre_eV": -2.82, "lower_mark_eV": -4.9, "upper_mark_eV": -1.0}, "Si 3p": {"electrons_per_atom": 2.9, "centre_eV": -4.11, "lower_mark_eV": -8.7, "upper_mark_eV": -1.3}}, "states_at_the_fermi_level_per_eV_per_atom": 0.36, "mean_states_per_eV_per_atom_in_ranges_from_the_fermi_level": {"−1.5 to 0 eV": 0.6, "−0.3 to 0 eV": 0.51, "0 to 0.3 eV": 0.38, "0 to 1.5 eV": 0.69}, "shares_at_the_fermi_level_percent": {"Fe 3d": 62, "Si 3p": 18, "La 5d": 11, "La 4f": 1, "the rest": 9}, "states_at_the_fermi_level_per_eV_per_atom_of_its_element": {"La 5d": 0.52, "La 4f": 0.049, "Fe 3d": 0.49, "Si 3p": 0.14}}, "ground_state": {"method": "r²SCAN", "program": "our DFT code", "energy_above_hull_meV_per_atom": 126, "magnetic_order": "antiferromagnetic"}, "notes_on_the_results": {"notes": ["Within 1.5 eV of the Fermi level the density of states, per eV and atom and averaged over about 0.1 eV, is highest (1.40) at +1.10 eV. It stays above half of that from +0.68 to +1.28 eV. Within 1.5 eV of the Fermi level it is lowest (0.29) at −0.55 eV."]}, "run_times": {"this_property": ["Our DFT code, r²SCAN single point with density of states (13 atoms, 320 k-points, 1,800-point k-mesh for the density of states, spin-polarised): 58 s on 16 vCPUs (AMD EPYC)."]}}